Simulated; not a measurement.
{"subject": "Diffusion of one S adatom on Mo(110)", "series": ["Adatoms on Mo(110), in which the adatom changes", "S adatoms on metals' bcc (110) faces, in which the substrate's metal changes"], "substrate": "The cell has Mo₆₄ and one adatom, in 10.89 × 10.89 Å at 109°, and is 22.2 Å high. It was cut from the bcc crystal (a = 3.143 Å in r²SCAN+rVV10), with close-packed rows along x, and its lowest 32 atoms are held. The clean slab was relaxed in each semilocal method, also from one random shake, which found nothing lower by over 0.02 eV. No other reconstruction was tried, whatever the real face does.", "method": {"r²SCAN+rVV10": "Plane-wave PAW in the DFT code, with a cutoff of 450 eV (the middle of a smooth one), 3 × 3 k-points centred on Γ, Gaussian smearing of 0.15 eV extrapolated to zero, and a dipole correction. Sites and saddles were run without spin, unless a test of each found a lower magnetic state. Each site and saddle is converged to 0.03 eV/Å on DFT's own forces, and each saddle's DFT curvature along its path is negative or nearly zero, unless a doubt says otherwise. Forces had an SCF tolerance of 1e-6 eV an atom, which is looser than the default. Each energy had the default, and the program's search for lower electronic states.", "PBEsol": "Converged in the same way at its own lattice constant (-0.4%), with a cutoff of 420 eV. Its points began at r²SCAN+rVV10's, and it had no search of its own for other sites or paths.", "RPBE": "Converged in the same way at its own lattice constant (+1.0%), with a cutoff of 420 eV. Its points began at r²SCAN+rVV10's, and it had no search of its own for other sites or paths.", "search": "The learned potential PET-MAD-S v1.6.0 and then PET-OMAD-S v1.0.0, corrected to this case's 10 r²SCAN+rVV10 points, proposed the structures. From 6 unlike places it found 1 site and traced 2 paths between sites. Exchange with the surface's atoms isn't covered. Every energy here is DFT's, but which sites a saddle joins, and the stability of each point in other directions, rest on that corrected potential.", "left_out": "The energies have no zero-point or thermal part, and no spin–orbit coupling. The cell is neutral, and the surface has no defects but those named."}, "known_errors": ["Against 87 measured barriers on flat faces, mostly of metals, r²SCAN+rVV10's median error is 26% (0.08 eV), more often too high than too low, which misses our mark of 20%. Between cases that share an adatom or a substrate and differ by over 0.1 eV, it has the right order in 169 of 186 pairs, with a mean error of 47% of the mean difference. The measurements have errors too, and those of different laboratories sometimes differ severalfold. On the 67 that all three have, the median errors are 25% in r²SCAN+rVV10, 26% in PBEsol and 19% in RPBE.", "Against 26 measured adsorption energies of metal atoms, nearly all on metals, r²SCAN+rVV10's median error is 26% (0.53 eV; always guessing the measured median gives 15%), and it binds too strongly in 21. That misses our mark of 10%.", "A harder search from other starts, begun on another potential, was made for 24 random cases of this sort. It changed none of 31 barriers by over 0.03 eV, and 2 more had a value in only one of the searches. Rearranged structures are only met by chance, and it met one over 0.1 eV below the usual search's lowest in 1 of those cases. In one its lowest site was 1.6 eV (20%) higher.", "In 15 random cases on flat metals, two more layers with a finer k-mesh and more vacuum changed barriers by a mean of 0.01 eV (2% of their mean size) and at most 0.03 eV, and adsorption energies by a mean of 0.04 eV (1% or less of their mean size) and at most 0.14 eV. In 1 case the larger cell gave no barrier. In one more the two cells' lowest sites were unlike structures, 2.8 eV apart.", "In 11 random cases on flat metals, a wider cell changed barriers by a mean of 0.01 eV (3% of their mean size) and at most 0.07 eV, and adsorption energies by a mean of 0.04 eV (1% of their mean size) and at most 0.11 eV. In one more the two cells' lowest sites were unlike structures, 1.1 eV apart."], "meanings": "An adsorption energy is from the clean slab and the free atom, and is negative where the atom binds. A barrier for hopping is the highest saddle on the lowest route that was found from the adatom's lowest site to a copy of it, less that site's energy. A structure counts as rearranged, and not as a site, if an atom of the slab has left its place, or if the adatom lies over 2 Å below where it would touch the slab from above (by covalent radii).", "energies_eV": {"barrier for hopping, in the easiest direction": {"r²SCAN+rVV10": 0.716, "PBEsol": 0.688, "RPBE": 0.596}, "adsorption energy": {"r²SCAN+rVV10": -6.488, "PBEsol": -6.652, "RPBE": -5.739}}, "agreement_between_methods": ["The barrier for hopping spans 0.120 eV among these 3 methods, or 18% of their mean size.", "The adsorption energy spans 0.913 eV among these 3 methods, or 15% of their mean size.", "They agree on the sign of each energy that more than one of them gives."], "rates_per_second": {"about": "At 25, 100, 250 and 400 °C, for crossing one copy of that saddle from the site that its barrier counts from, by transition-state theory with no tunnelling or recrossing. Every method takes r²SCAN+rVV10's prefactors, which treat the adatom alone, on a held slab, as a quantum harmonic oscillator. The prefactors haven't been checked against measurements, and an error of 0.1 eV in a barrier changes a rate 49-fold at 25 °C and 5.6-fold at 400 °C.", "hopping, in the easiest direction": {"prefactor": "2.0e12, 2.0e12, 2.0e12, 2.0e12 (from vibrations of 2.0, 7.8 and 9.7 THz at the site, and 7.0 and 10.4 THz across the saddle)", "r²SCAN+rVV10": "1.6e0, 4.4e2, 2.6e5, 8.9e6", "PBEsol": "4.8e0, 1.0e3, 4.8e5, 1.4e7", "RPBE": "1.7e2, 1.8e4, 3.7e6, 7.0e7", "fastest_over_slowest": "1.1e2, 42, 14, 7.9"}}, "routes_in_r²SCAN+rVV10": {"barrier for hopping, in the easiest direction": "Routes of this height span the whole plane. On the corrected potential one of them has 1 move, of 2.7 Å, and advances by (-0.9, 2.6) Å."}, "sites_and_saddles_in_r²SCAN+rVV10": {"lowest site": {"place": "a long bridge (the lattice's own site)", "nearest_neighbours_A": "2 Mo at 2.39, 2 Mo at 2.74", "height_over_the_clean_slab's_outermost_atom_A": 1.71, "most_displaced_atom_of_the_slab": "Mo, by 0.10 Å", "adatom's_Bader_charge_e": -0.91, "adatom's_Hirshfeld_moment_muB": 0.0, "change_in_the_work_function_eV": 0.04, "atoms_around_the_adatom_A": "S 0.00 0.00 0.00; Mo 0.96 1.36 -1.70; Mo -0.97 -1.36 -1.70; Mo -1.80 1.27 -1.63; Mo 1.80 -1.27 -1.63; Mo 0.00 0.00 -3.85"}, "saddle of the hop": {"energy_over_the_lowest_site_eV": 0.716, "place": "a short bridge", "nearest_neighbours_A": "2 Mo at 2.35", "height_over_the_clean_slab's_outermost_atom_A": 1.88, "most_displaced_atom_of_the_slab": "Mo, by 0.11 Å", "adatom's_Bader_charge_e": -0.84, "adatom's_Hirshfeld_moment_muB": 0.0, "change_in_the_work_function_eV": 0.09, "adatom's_rough_share_of_the_motion_along_the_path": 0.92, "atoms_around_the_adatom_A": "S 0.00 0.00 0.00; Mo -0.51 1.37 -1.84; Mo 0.51 -1.37 -1.84; Mo 2.27 1.25 -1.85; Mo -2.27 -1.25 -1.85; Mo 3.20 -1.30 -1.88; Mo -3.20 1.30 -1.88"}}, "clean_surface": {"work_function_eV": {"r²SCAN+rVV10": 4.75, "PBEsol": 4.72, "RPBE": 4.43}, "top_layer's_d_band_centre_from_the_Fermi_level_eV": {"r²SCAN+rVV10": {"Mo": -0.22}}}, "free_atom": {"moment_muB": {"r²SCAN+rVV10": 2.0, "PBEsol": 2.0, "RPBE": 2.0}}, "run_times": ["r²SCAN+rVV10 relaxation of a bulk metal in the DFT code (1 atoms): 9 s on 8 vCPUs (AMD EPYC).", "r²SCAN+rVV10 relaxation of a clean slab (64 atoms): 388 s on 16 vCPUs (AMD EPYC).", "search for sites and paths on the learned potential PET-MAD-S v1.6.0 (65 atoms): 74 s on 8 vCPUs (Intel Xeon).", "r²SCAN+rVV10 single points that steer the search in the DFT code, 2 runs (65 atoms): 39 to 259 s each on 16 vCPUs (AMD EPYC, Intel Xeon 6975P-C).", "search for sites and paths on the learned potential PET-OMAD-S v1.0.0, corrected to the DFT points so far, 2 runs (65 atoms): 143 to 174 s each on 8 vCPUs (AMD EPYC).", "r²SCAN+rVV10 points that settle a minimum, and its search for lower states, in the DFT code (65 atoms): 523 s on 16 vCPUs (AMD EPYC).", "r²SCAN+rVV10 points that settle a saddle, and its search for lower states, in the DFT code (65 atoms): 2,109 s on 16 vCPUs (Intel Xeon).", "r²SCAN+rVV10 single point of a clean slab, with the search for lower states, in the DFT code (64 atoms): 391 s on 16 vCPUs (AMD EPYC).", "r²SCAN+rVV10 states of a free atom in the DFT code (1 atoms): 236 s on 8 vCPUs (AMD EPYC).", "r²SCAN+rVV10 single points for the adatom's vibrations in the DFT code, 2 runs (65 atoms): 443 to 727 s each on 16 vCPUs (Intel Xeon).", "PBEsol relaxation of a bulk metal in the DFT code (1 atoms): 7 s on 8 vCPUs (AMD EPYC).", "PBEsol relaxation of a clean slab, 2 runs (64 atoms): 19 to 195 s each on 16 vCPUs (AMD EPYC).", "PBEsol single point of a clean slab, with the search for lower states, in the DFT code (64 atoms): 199 s on 16 vCPUs (AMD EPYC).", "PBEsol states of a free atom in the DFT code (1 atoms): 37 s on 8 vCPUs (AMD EPYC).", "PBEsol points that settle a minimum, and its search for lower states, in the DFT code (65 atoms): 198 s on 16 vCPUs (AMD EPYC).", "PBEsol points that settle a saddle, and its search for lower states, in the DFT code (65 atoms): 330 s on 16 vCPUs (AMD EPYC).", "RPBE relaxation of a bulk metal in the DFT code (1 atoms): 7 s on 8 vCPUs (AMD EPYC).", "RPBE relaxation of a clean slab, 2 runs (64 atoms): 21 to 323 s each on 16 vCPUs (AMD EPYC).", "RPBE single point of a clean slab, with the search for lower states, in the DFT code (64 atoms): 215 s on 16 vCPUs (AMD EPYC).", "RPBE states of a free atom in the DFT code (1 atoms): 31 s on 8 vCPUs (AMD EPYC).", "RPBE points that settle a minimum, and its search for lower states, in the DFT code (65 atoms): 317 s on 16 vCPUs (AMD EPYC).", "RPBE points that settle a saddle, and its search for lower states, in the DFT code (65 atoms): 417 s on 16 vCPUs (AMD EPYC)."]}